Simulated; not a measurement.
{"property": "core-level binding energies and their shifts (XPS)", "surface": "β-Si₃N₄(0001) with 6.0 NH₂ and 6.0 NH per nm²", "species": "HfCl4 (hafnium tetrachloride), adsorbed whole. Its Hf is bonded to 1 N of the surface. It accepts 3 hydrogen bonds. Within the slab 1 N–H bond opened and 1 N–H bond formed.", "structure_from": "r²SCAN+rVV10 in our DFT code relaxed it, after a search with a learned potential. It's the lowest structure found in which the adsorbate stays whole, and its reactions, which may lead lower, weren't searched for. In that functional it lies at -1.58 eV from the clean slab and the free adsorbate.", "series": ["Core levels after adsorption of compounds of Hf on β-Si₃N₄(0001) with 6.0 NH₂ and 6.0 NH per nm², changing the ligands", "Core levels after adsorption of the compounds MCl4 on β-Si₃N₄(0001) with 6.0 NH₂ and 6.0 NH per nm², changing the central atom M", "Core levels after adsorption of HfCl4 on NHx-ended nitrides, changing the nitride", "Core levels after adsorption of HfCl4 on NHx-ended silicon nitride, changing its form and face", "Core levels after adsorption of HfCl4 on the metals, nitrides and oxides that meet in selective deposition, changing the surface", "Core levels after adsorption of HfCl4 on β-Si₃N₄(0001), changing how the surface is ended"], "slab": "The slab was cut from the bulk crystal, with five atomic planes. Its lowest layers are held at the bulk's places, and their cut bonds are capped with H. Its top was annealed with the learned potential PET-MAD-S 1.6, and r²SCAN+rVV10 then chose among several forms. Here its cell has 45 Si, 69 N, 45 H, Hf and 4 Cl in all, on 1.50 nm², which makes 0.67 of the added species per nm². The crystal's own narrow channels run straight through the slab, to its held back.", "definition": "A binding energy is the energy that takes one electron out of that atom's core shell, with the other electrons relaxed and the nuclei held, as in the main line of an X-ray photoelectron spectrum (XPS). It counts from the clean face's vacuum level, with the substrate's own lines held where they are on the clean face, as spectra are aligned in practice. A measured spectrum counts from the sample's Fermi level, and so lies several eV lower, so it's the distances between the lines here, the substrate's included, that compare with one. A shift is this line less the other, so that a positive one is a higher binding energy. Its initial-state part is the change in the depth of the shell's Kohn–Sham level without a hole, and its final-state part is the rest, which is negative where the hole is better screened. Satellites, multiplets and vibrations are left out.", "method": "Plane-wave PAW DFT in VASP 6.6.1, in r²SCAN, HSE06 and PBEsol, all on that one structure, with a cutoff of 450 eV, real-space projectors, Gaussian smearing of 0.05 eV, the Γ point, and the Coulomb kernel cut off across the vacuum. The PAW files are Si_GW, N_GW, H, Hf_sv_GW and Cl_GW. Each energy is the difference of two self-consistent total energies, with and without the hole (ΔSCF). The hole is spherical and has no spin, and the rest of the core is frozen. The runs have no spin. The electron leaves the slab. Our own classical correction turns the thin slab, with a hole in every cell, into a thick solid with one hole. It treats the hole as a charge in a layered dielectric (after Komsa and Pasquarello, Phys. Rev. Lett. 110, 095505, 2013), whose permittivity is the slab's own answer to a field in r²SCAN. With a hole the bands' fillings are held, with few or no empty bands, so VASP's warnings of too few bands and of their order are expected. The energy is minimised until a step gains under 3 meV, or for at most 16 steps (twice, if those still gain over 30), in PBEsol from the ground state's orbitals, and then in each other functional from the last one's. That aims at the state which grows out of the ground state, though where the hole pulls an empty level down, electrons can drift into it. Charges are Bader's, from critic2, and count the hole's own. They're only a rough guide to a shift, since a hole makes its atom's basin swell, and the border between two atoms of one element moves easily. So a species' gain of Bader electrons overstates what the hole draws from the slab, most of all where its atom is bonded to the surface. A bond here is a distance within about 0.4 Å of the sum of two covalent radii.", "scale": "The calculation gives only differences, so each functional is made to match one measured line of each element, which no shift depends on: Hf 4f7/2 at 14.2 eV from the Fermi level in hafnium (as given by the X-Ray Data Booklet), with HSE06 made to match r²SCAN on HfCl4 gas instead; Cl 2p3/2 at 207.39 eV in HCl gas (as given by Beach, 1985); N 1s at 405.52 eV in NH3 gas (as given by Jana and Herbert, 2023); Si 2p3/2 at 107.1 eV in SiH4 gas (our estimate from the 107.3 eV that Ozaki et al., 2016 give for Si 2p, which we take for the doublet's centre). ", "known_errors": "Our lab check was on OH, water and small molecules on oxides, half of them on TiO₂. r²SCAN missed 14 measured shifts between two lines of one element in one sample by 0.30 eV on average, or 11% of their mean size (HSE06 by 0.31 eV and PBEsol by 0.29 eV), and by 1.1 at most, and had the right sign in 14 of the 14 of 0.2 eV or more. It missed 4 distances between lines of unlike elements by 0.34 eV on average, or 0.16% (HSE06 by 0.26 eV and PBEsol by 0.53 eV), and by 0.5 at most. That met our own marks. It had no case like this one, with such a species on this sort of substrate, so these values' errors may be larger. A transition metal's own line in a compound is less sure: r²SCAN missed 6 measured shifts of Ti, Cr, Fe and Co between gases by 0.45 eV on average, or 18% (HSE06 by 0.30 eV). The scale of Hf is set in a metallic crystal, and carries over to other materials less well. On such scales r²SCAN's binding energies of gases were off from measurements by -0.1 to +0.1 eV for Sn, -1.2 to -0.3 eV for Ti, -1.1 to -0.3 eV for Cr, +0.3 to +0.4 eV for Fe and +0.2 to +0.9 eV for Co (at most 0.3%), and no other element was tested. A distance between such a line and another element's has that error too, and shifts between like compounds should be surer. On the molecules by which we chose the PAW files, r²SCAN's shifts differed on average from those of all-electron PySCF, whose whole core relaxes, by 0.04 eV for Hf (2%; 3 molecules; 0.25 eV in the final-state part alone), 0.09 eV for Cl (3%; 7 molecules; 0.03 eV in the final-state part alone), 0.04 eV for N (1%; 8 molecules; 0.02 eV in the final-state part alone) and 0.18 eV for Si (7%; 6 molecules; 0.11 eV in the final-state part alone). In tests on a few insulators and semiconductors, a line moved by 0.03 eV on average and 0.16 at most with the holes twice as far apart, at the same coverage (21 holes, in PBEsol); by 0.03 eV on average and 0.10 at most with a thicker slab (9 holes, in PBEsol); by 0.01 eV on average and 0.08 at most with a finer k-mesh (15 holes, in PBEsol); by 0.03 eV on average and 0.13 at most with a cutoff of 600 eV and exact projectors (9 holes, in r²SCAN). Between our thin slabs of one compound, the distance of the substrate's own lines from each other varies by up to about 0.4 eV (0.7 in SrTiO₃). No shift of a surface species from a free molecule was checked against measurements, and such a one also has the error of the face's vacuum level. The lines are for this coverage, and include the field of the species in the other cells. In three PBEsol tests outside metals, a quarter of the coverage moved a line by 0.14 to 0.37 eV, or 14 to 27% of the species' change to the vacuum level. A line also depends on its structure: bonds 0.02 Å shorter moved one molecule's Hf 4f by 0.22 eV.", "substrate": {"about": "Its own lines are of a hole on one atom near the clean slab's middle, which is only 4 Å under its outermost atoms, moved by their initial-state shifts to the mean of that element's atoms there.", "binding_energy_eV": {"Si 2p3/2": {"r²SCAN": 104.67, "HSE06": 104.68, "PBEsol": 104.55}, "N 1s": {"r²SCAN": 400.42, "HSE06": 400.44, "PBEsol": 400.55}}, "standard_deviation_of_those_atoms'_levels_in_r²SCAN_eV": {"Si": 0.05, "N": 0.1}, "electronic_permittivity_in_the_slab's_middle_in_r²SCAN": 4.1, "change_of_the_vacuum_level_from_the_clean_face's_in_r²SCAN_eV": 1.86}, "lines": [{"line": "Hf 4f7/2", "atom": "Hf1", "which_is": "Hf in HfCl4, bonded to 4 Cl, and to N of the surface", "atoms_like_it_with_itself": 1, "bond_lengths_ang": {"Cl": [2.4, 2.4, 2.42, 2.51], "surface N": [1.99]}, "height_over_the_clean_face's_outermost_heavy_atom_ang": 2.0, "binding_energy_eV": {"r²SCAN": 20.35, "HSE06": 20.33, "PBEsol": 19.98}, "shifts": [{"from": "free HfCl4's Hf bonded to 4 Cl", "eV": {"r²SCAN": -3.92, "HSE06": -3.93, "PBEsol": -3.91}, "initial-state_part_in_r²SCAN_eV": -2.76, "final-state_part_in_r²SCAN_eV": -1.16}], "in_r²SCAN": {"bader_charge_without_and_with_the_hole_e": [2.4, 2.4], "species'_gain_of_bader_electrons_with_the_hole": 0.35, "correction_for_the_hole's_images_already_included_eV": 2.34}}, {"line": "Cl 2p3/2", "atom": "Cl2", "which_is": "Cl in HfCl4, bonded to Hf", "atoms_like_it_with_itself": 4, "bond_lengths_ang": {"Hf": [2.4]}, "height_over_the_clean_face's_outermost_heavy_atom_ang": 2.5, "binding_energy_eV": {"r²SCAN": 202.16, "HSE06": 202.15, "PBEsol": 202.2}, "shifts": [{"from": "free HfCl4's Cl bonded to Hf", "eV": {"r²SCAN": -3.97, "HSE06": -4.0, "PBEsol": -3.93}, "initial-state_part_in_r²SCAN_eV": -2.98, "final-state_part_in_r²SCAN_eV": -0.99}], "in_r²SCAN": {"bader_charge_without_and_with_the_hole_e": [-0.68, 0.06], "species'_gain_of_bader_electrons_with_the_hole": 0.15, "range_of_the_like_atoms'_initial-state_shifts_from_this_one_eV": [-0.15, 0.09], "correction_for_the_hole's_images_already_included_eV": 2.44}}, {"line": "N 1s", "atom": "N3", "which_is": "surface N bonded to H and Si, and to Hf of the species", "atoms_like_it_with_itself": 1, "bond_lengths_ang": {"H": [1.03], "Si": [1.71], "species Hf": [1.99]}, "hydrogen_bonds": ["donated to N, 1.91 Å from the H"], "height_over_the_clean_face's_outermost_heavy_atom_ang": 0.0, "binding_energy_eV": {"r²SCAN": 400.57, "HSE06": 400.6, "PBEsol": 400.69}, "shifts": [{"from": "the substrate's own line", "eV": {"r²SCAN": 0.15, "HSE06": 0.16, "PBEsol": 0.13}, "initial-state_part_in_r²SCAN_eV": 0.08, "final-state_part_in_r²SCAN_eV": 0.07}], "in_r²SCAN": {"bader_charge_without_and_with_the_hole_e": [-1.78, -1.47], "correction_for_the_hole's_images_already_included_eV": 2.19}}, {"line": "N 1s", "atom": "N4", "which_is": "surface N bonded to 3 H and Si", "atoms_like_it_with_itself": 1, "bond_lengths_ang": {"H": [1.02, 1.04, 1.04], "Si": [1.84]}, "hydrogen_bonds": ["donated to N, 1.88 Å from the H", "donated to Cl, 2.15 Å from the H"], "height_over_the_clean_face's_outermost_heavy_atom_ang": 0.0, "binding_energy_eV": {"r²SCAN": 404.53, "HSE06": 404.6, "PBEsol": 404.38}, "shifts": [{"from": "the substrate's own line", "eV": {"r²SCAN": 4.11, "HSE06": 4.16, "PBEsol": 3.83}, "initial-state_part_in_r²SCAN_eV": 3.1, "final-state_part_in_r²SCAN_eV": 1.01}], "in_r²SCAN": {"bader_charge_without_and_with_the_hole_e": [-1.53, -1.44], "correction_for_the_hole's_images_already_included_eV": 2.11}}], "agreement_of_the_functionals": {"shifts_whose_sign_they_agree_on": 4, "shifts_whose_sign_they_disagree_on": 0, "their_mean_span": "0.12 eV, or 4% of the shifts' mean size"}, "clean_face's_top_atoms'_binding_energies_in_r²SCAN_eV": ["N bonded to 2 H and Si, 0.0 Å deep: 402.16", "N bonded to H and 2 Si, 1.5 Å deep: 400.95", "N bonded to 3 Si, 1.2 Å deep: 400.59", "N bonded to 3 Si, 2.9 Å deep: 400.64"], "structure": {"about": "In Å, with z along the outward normal. The atoms with lines are numbered, and the rest of the species and the slab's nearest atoms follow.", "cell_ang": [[13.158, 0.0, 0.0], [-6.579, 11.395, 0.0], [0.0, 0.0, 22.0]], "atoms": ["Hf1 0.00 0.00 0.00", "Cl2 1.12 -2.04 0.58", "N3 -0.16 -0.08 -1.98", "N4 2.29 3.45 -1.97", "Cl 2.25 1.09 0.14", "Cl -0.85 2.11 0.78", "Cl -2.11 -1.05 0.53", "H 1.70 4.25 -1.73", "H -0.31 -1.08 -2.21", "H 3.24 3.82 -2.19", "H 2.29 2.80 -1.17", "Si -0.65 0.80 -3.36", "Si 1.67 2.59 -3.47", "H -1.63 3.33 -1.11", "H 2.06 0.45 -2.72", "H 3.90 0.51 -1.68", "H 1.58 -4.11 -1.14", "H -3.45 -0.18 -1.68", "N 0.01 2.40 -3.22", "N 4.24 4.82 -3.43", "N 2.41 1.07 -3.45", "H 0.82 -2.59 -2.81", "N 0.04 -2.48 -3.46", "N -2.33 1.01 -3.46", "N -0.21 -0.02 -4.84", "H 3.97 5.61 -2.83", "N 2.24 3.41 -4.85", "H -2.52 -3.06 -1.73", "H -2.72 1.59 -2.72", "H 0.16 5.69 -2.63", "N 0.03 5.11 -3.46"]}, "run_times": ["the ground state of a slab in VASP, in PBEsol and then r²SCAN and then HSE06, with its answer to a field (164 atoms): 1,057 s on 16 vCPUs (AMD EPYC).", "a core hole of a slab in VASP, in PBEsol and then r²SCAN and then HSE06, 4 runs (164 atoms): 554 to 787 s each on 16 vCPUs (AMD EPYC)."]}